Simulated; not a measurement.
{"formula": "MgPtIrO6", "space_group": "P-31c", "property": "band gap", "method": {"name": "HSE06, without phonons or spin–orbit coupling", "program": "dft", "known_error": "In our one test on a magnet of a 4d or 5d metal HSE06's gap was about 2 eV wider than the measured one, and in 44 magnetic insulators of 3d metals it missed by 0.7 eV on average."}, "notes": ["Whether the gap is direct is judged in the zone of the magnetic cell, which is twice as large as the crystal's primitive cell and folds its bands.", "HSE06 with spin–orbit coupling isn't set up here for magnets.", "Spin–orbit coupling, which is left out, may change this gap.", "The remaining notes are on the crystal's structure and ground state.", "The ground state's band edges weren't searched for again with spin–orbit coupling, so its gap with that may be too wide. The ground state's two gaps alone don't show whether spin–orbit coupling has inverted the bands.", "The magnetic orders were compared without spin–orbit coupling, which is strong on Ir, and can change which is lowest.", "r²SCAN can choose the wrong magnetic order, or give one to a crystal that really has none."], "caution": "Some of these results are doubtful; see the notes after them.", "structure": {"cell": {"a": 5.107, "c": 8.853}, "sites": [["Mg", "2b", 0, 0, 0], ["Pt", "2c", "1/3", "2/3", 0.25], ["Ir", "2d", "2/3", "1/3", 0.25], ["O", "12i", 0.009, 0.3536, 0.6313]], "relaxed_in": "r²SCAN", "starting_structure": "a calculated one from the Alexandria database"}, "values": {"band_gap_eV": 1.25, "gap_type": "indirect", "least_direct_gap_eV": 1.29, "band_gap_with_spin_orbit_eV": null}, "ground_state": {"method": "r²SCAN", "program": "dft", "energy_above_hull_meV_per_atom": 75, "band_gap_eV": 0.39, "band_gap_with_spin_orbit_eV": 0.25, "magnetic_order": "antiferromagnetic", "kind_of_order_is_decided_in_this_method": false}, "notes_on_the_results": {"notes": ["HSE06 can hold up moments and open a false gap in a compound of a 4d or 5d metal that is really a metal, as many ruthenates and molybdates are.", "The remaining notes are on the crystal's structure and ground state.", "The magnetic order is undecided, since the states that were compared may fill their orbitals differently.", "In its magnetic order, a distortion strains the crystal by up to 0.3%, which is averaged out in the structure that is given."]}, "run_times": {"this_property": ["HSE06 single point with band energies (36 atoms, 16 k-points, bands at 7 k-points, spin-polarised): 1.9 min on 16 vCPUs (AMD EPYC)."]}}